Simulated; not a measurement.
{"formula": "CoRhIr", "space_group": "P3m1", "property": "orbital make-up of the electronic states", "method": {"name": "r²SCAN, with Löwdin's projections of the states", "program": "our DFT code", "known_error": "In our tests on 61 crystals, our DFT code and VASP agreed within 0.05 eV on a centre and 1 point on a share nine times in ten, but another choice of orbitals often changes a share by 10 to 60% of itself, and typically moves a centre by 0.1 eV, or by 0.3 for an early metal's d and 0.7 for a metal's p."}, "notes": ["Our DFT code projects the states on free atoms' orbitals, made orthogonal by Löwdin's method, and our own script averages over energy, so counts and shares are approximate.", "A shell's centre is the mean energy of the middle 80% of its filled states, over all its element's atoms, and its marks are the means around their 10% and 90% points. Its count includes its share of the bonds, so a formally empty shell has one too.", "Energies are from the Fermi level, and states are counted down to −12 eV. A shell may have gaps between its marks, so its centre is a mean and needn't be a level. Weight in a distant band can pull a mark far out, and the centre too.", "Densities of states are of both spins, and are converged to about 5%, except beside narrow peaks and in dips. Those at the Fermi level are averaged over about 0.1 eV, so beside a steep edge they take in its tail.", "The rest of the states lies in shells that aren't named, such as most elements' outer s, or in no orbital, as between the atoms. Most metals' empty p shells aren't projected on, so their neighbours' counts and shares take in part of that weight.", "These states are calculated without spin–orbit coupling, which would split Ir 5d.", "The remaining notes are on the crystal's structure and ground state.", "r²SCAN puts the magnetic metals Cr, Fe and Co too low in energy beside many of their compounds, so one that has been made can seem unstable, most of all where that element is among its competing phases.", "r²SCAN can give a metal moments that are too large, or that the real one lacks, and can choose the wrong order."], "values": {"filled_shells": {"Co 3d": {"electrons_per_atom": 7.6, "centre_eV": -2.84, "lower_mark_eV": -5.0, "upper_mark_eV": -0.7}, "Rh 4d": {"electrons_per_atom": 8.2, "centre_eV": -3.09, "lower_mark_eV": -5.6, "upper_mark_eV": -0.7}, "Ir 5d": {"electrons_per_atom": 7.9, "centre_eV": -3.72, "lower_mark_eV": -6.4, "upper_mark_eV": -0.8}}, "states_at_the_fermi_level_per_eV_per_atom": 1.19, "mean_states_per_eV_per_atom_in_ranges_from_the_fermi_level": {"−1.5 to 0 eV": 1.26, "−0.3 to 0 eV": 1.09, "0 to 0.3 eV": 1.09, "0 to 1.5 eV": 1.08}, "shares_at_the_fermi_level_percent": {"Co 3d": 36, "Rh 4d": 29, "Ir 5d": 29, "the rest": 6}, "states_at_the_fermi_level_per_eV_per_atom_of_its_element": {"Co 3d": 1.3, "Rh 4d": 1.04, "Ir 5d": 1.04}}, "structure": {"cell": {"a": 2.666, "c": 6.405}, "sites": [["Co", "1a", 0, 0, 0], ["Rh", "1b", "1/3", "2/3", 0.3226], ["Ir", "1c", "2/3", "1/3", 0.6775]], "relaxed_in": "r²SCAN", "starting_structure": "a calculated one from the Alexandria database"}, "ground_state": {"method": "r²SCAN", "program": "our DFT code", "energy_above_hull_meV_per_atom": 58, "magnetic_order": "antiferromagnetic"}, "notes_on_the_results": {"notes": ["Within 1.5 eV of the Fermi level the density of states, per eV and atom and averaged over about 0.1 eV, is highest (1.61) at −1.35 eV. Within 1.5 eV of the Fermi level it is lowest (0.35) at the upper end of that range."]}, "run_times": {"this_property": ["Our DFT code, r²SCAN single point with density of states (6 atoms, 675 k-points, 3,920-point k-mesh for the density of states, spin-polarised): 40 s on 16 vCPUs (Intel Xeon)."]}}